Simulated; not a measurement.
{"formula": "K2NpGeTe4", "space_group": "P2/m", "property": "relaxed structure and formation energy", "method": {"name": "r²SCAN+rVV10", "program": "dft", "known_error": "On compounds of Pa to Cm in our tests, with or without rVV10, it missed over 50 measured formation enthalpies by 0.07 to 0.08 eV per atom and 147 volumes by 2.2% on average. Its competing phases and elements may have used any of our builds."}, "notes": ["A learned potential took the relaxation's first steps, and DFT finished it. No distortion of lower symmetry was looked for, except any that an order of spins or orbitals brings, so the crystal may be unstable against one.", "The values with spin–orbit coupling rest on a further run, with no atom moved and the spins started along c. All the others leave it out. With Pa to Cm we haven't tested the coupling's effect on the formation energy against measurement, and it can differ much between functionals and between programs.", "In our tests the cohesive energies of Th to Cm missed by up to 1 eV per atom.", "A label such as K1 counts that element's sites, in the structure's order.", "The formation energy is relative to bcc K, α-Np, diamond Ge and trigonal Te.", "Our list of phases has no other structure of this formula, so none was compared.", "A partly filled 5f shell has several states in r²SCAN, and a calculation can end in one that is up to 0.1 eV per atom above the lowest, with another gap and another ranking of the magnetic orders.", "The moments on neptunium are the spins alone, without the orbital moment, which opposes the spin and is usually as large or larger. The real moments on neptunium, and their order, may be quite different, or they may vanish.", "Neptunium has no stable isotope, so this crystal is radioactive.", "Its gap is called direct or indirect in the zone of the magnetic cell, which is twice as large as the crystal's primitive cell and folds its bands.", "With moments on an open 5f shell, the gap in r²SCAN+rVV10 was typically one to two thirds of HSE06's in our tests, both without spin–orbit coupling, which may narrow them.", "r²SCAN+rVV10 can choose the wrong magnetic order, or give one to a crystal that really has none."], "values": {"formation_energy_eV_per_atom": -0.943, "energy_above_hull_meV_per_atom": 71, "cohesive_energy_eV_per_atom": 3.55, "band_gap_eV": 0.6, "gap_is_direct": false, "least_direct_gap_eV": 0.64, "density_g_per_cm3": 5.41, "volume_Å3_per_atom": 34.49, "magnetic_order": "antiferromagnetic", "kind_of_order_is_decided_in_this_method": true, "net_moment_μB_per_formula_unit": 0.0, "formation_energy_with_spin_orbit_eV_per_atom": -0.936, "band_gap_with_spin_orbit_eV": 0.56, "dimensions_of_bonding": 3, "is_polar": false, "nearest_neighbours_Å": {"Ge–Te": 3.02, "Np–Te": 3.02, "K–Te": 3.48}, "neighbours": {"K1": "6 Te (2 at 3.49 and 4 at 3.52 Å) [KTe₆ octahedron, angles 79 to 101°]", "K2": "6 Te (4 at 3.48 and 2 at 3.51 Å) [KTe₆ octahedron, angles 79 to 101°]", "Np": "6 Te (2 at 3.02 and 4 at 3.08 Å) [NpTe₆ octahedron, angles 85 to 95°]", "Ge": "6 Te (2 at 3.02 and 4 at 3.04 Å) [GeTe₆ octahedron, angles 86 to 94°]", "Te1": "1 Ge at 3.02 Å, 2 Np at 3.08 Å and 3 K (2 at 3.48 and 1 at 3.49 Å)", "Te2": "1 Np at 3.02 Å, 2 Ge at 3.04 Å and 3 K (1 at 3.51 and 2 at 3.52 Å)"}, "lowest_mixture_of_other_formulas": [{"formula": "K3GeTe3", "space_group": "C2/c", "share_of_atoms": 0.438, "formation_energy_eV_per_atom": -0.951, "structure_is_from": "the Materials Project"}, {"formula": "NpTe3", "space_group": "Cmcm", "share_of_atoms": 0.25, "formation_energy_eV_per_atom": -0.961, "structure_is_from": "the Materials Project"}, {"formula": "KNpTe2", "space_group": "R-3m", "share_of_atoms": 0.25, "formation_energy_eV_per_atom": -1.435, "structure_is_from": "Alexandria"}, {"formula": "Ge", "share_of_atoms": 0.062}], "energy_above_that_mixture_meV_per_atom": 71}, "structure": {"cell": {"a": 7.748, "b": 4.462, "c": 8.363, "beta": 107.4}, "sites": [["K", "1a", 0, 0, 0], ["K", "1e", 0.5, 0.5, 0], ["Np", "1f", 0, 0.5, 0.5], ["Ge", "1g", 0.5, 0, 0.5], ["Te", "2m", 0.2397, 0, 0.7065], ["Te", "2n", 0.2655, 0.5, 0.2995]], "relaxed_in": "r²SCAN+rVV10", "before_relaxation": {"source": "a calculated one from the Alexandria database", "space_group": "P2/m", "cell": {"a": 7.837, "b": 4.51, "c": 8.477, "beta": 107.41}, "sites": [["K", "1a", 0, 0, 0], ["K", "1e", 0.5, 0.5, 0], ["Np", "1f", 0, 0.5, 0.5], ["Ge", "1g", 0.5, 0, 0.5], ["Te", "2m", 0.2366, 0, 0.7019], ["Te", "2n", 0.266, 0.5, 0.3031]]}}, "notes_on_the_results": {"notes": ["The hull is built from a list of measured and predicted phases of these elements, in the same method. Most of those were relaxed by a learned potential and then loosely by DFT, which in a few left the potential's cell as it was. Where a further search of such a phase's structure and magnetic order ended lower and lowers the hull, that result counts.", "Through its 6 Te, Np shares edges with 2 Np and 4 Ge. Through its 6 Te, Ge shares edges with 4 Np and 2 Ge. That count leaves out K.", "Spin–orbit coupling changes the gap by at most a third, and on average narrows the direct gaps by under a third of the least one, so the bands are taken not to be inverted by it."]}, "run_times": {"relaxation_and_ground_state": ["The learned potential PET-OMat, first guess at the structure, which DFT may not use (8 atoms): 8 s on 4 vCPUs (AMD EPYC).", "r²SCAN+rVV10 single point, 7 runs (8 atoms, spin-polarised): from 65 s (54 k-points, light settings) to 3.8 min (48 k-points, light settings) on 4 vCPUs, summing to 15 min.", "r²SCAN+rVV10 single point, 11 runs (spin-polarised): from 30 s (16 atoms, 25 k-points, light settings) to 4.2 min (8 atoms, 192 k-points) on 16 vCPUs, summing to 20 min.", "r²SCAN+rVV10 relaxation (8 atoms, 72 k-points, spin-polarised, 6 steps): 3.1 min on 16 vCPUs (Intel Xeon).", "r²SCAN+rVV10 single point with band energies, 4 runs (16 atoms, spin-polarised): from 2.5 min (24 k-points, bands at 15 k-points) to 3.5 min (72 k-points, bands at 81 k-points) on 16 vCPUs, summing to 12 min.", "r²SCAN+rVV10+SOC single point with band energies, 2 runs (16 atoms, 24 k-points): 5.8 min (bands at 15 k-points) and 59 min (with a search for the band edges over many further k-points) on 16 vCPUs (Intel Xeon).", "Together these used 28 vCPU-hours."]}}